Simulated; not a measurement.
{"formula": "CeAgVO5", "space_group": "C2/c", "property": "refractive index and optical absorption", "method": {"name": "r²SCAN by independent particles, moved to HSE06's gap, without excitons, local fields, phonons or spin–orbit coupling", "program": "dft", "known_error": "In our tests on 54 crystals with direct gaps over 1.2 eV, it missed the refractive index measured below the gap by 3% on average, while Abbe numbers were about a quarter too high, and absorption near the edge was often only half the measured."}, "notes": ["r²SCAN misplaces the f levels of Ce, so the transitions from or to them are unreliable.", "The onsets share the error of HSE06's gap. In our three tests on gaps that end in an empty f level, HSE06 without spin–orbit coupling lay 0 to 1.1 eV above the measured optical gap.", "Coordinates of k are in the reciprocal axes of the conventional cell.", "The remaining notes are on the crystal's structure and ground state.", "r²SCAN puts Cu's and Ag's filled d levels too high, so such a compound's gap is typically 0.8 to 1.5 eV too narrow, and can close."], "caution": "Some of these results are doubtful; see the notes after them.", "values": {"refractive_index_at_long_wavelengths": 2.07, "electronic_permittivity": 4.27, "refractive_index_at_589_nm": 2.16, "refractive_index_at_589_nm_by_polarisation": {"perpendicular to the bc plane": 2.08, "along b": 2.15, "along c": 2.25}, "birefringence_at_long_wavelengths": 0.153, "birefringence_at_589_nm": 0.17, "abbe_number": 14, "onset_of_direct_absorption_at_1_per_μm_eV": 3.39, "onset_above_band_gap_eV": 0.19, "onset_of_direct_absorption_at_10_per_μm_eV": 3.46, "direct_absorption_at_589_nm_per_μm": 0, "efficiency_of_an_ideal_solar_cell_0.5_μm_thick_by_direct_absorption_percent": 1.8}, "structure": {"cell": {"a": 8.134, "b": 9.016, "c": 8.131, "beta": 116.92}, "sites": [["Ag", "4e", 0, 0.3184, 0.25], ["Ce", "4a", 0, 0, 0], ["V", "4e", 0, 0.6475, 0.25], ["O", "4e", 0, 0.0777, 0.25], ["O", "8f", 0.0398, 0.2435, 0.601], ["O", "8f", 0.1876, 0.4654, 0.871]], "relaxed_in": "r²SCAN", "starting_structure": "a calculated one from the Alexandria database"}, "ground_state": {"method": "r²SCAN", "program": "dft", "energy_above_hull_meV_per_atom": 61, "magnetic_order": "none"}, "notes_on_the_results": {"notes": ["Every transition is moved up by 1.57 eV, which makes the least direct gap 3.31 eV, as in HSE06. The band gap in HSE06 is 3.19 eV, and without phonons nothing is absorbed between the two.", "The transition across r²SCAN's least direct gap, at a point near k = (0.43, 0.54, −0.41), is forbidden or nearly so: its Kane energy 2|p|²/m is under 0.01 eV. No transition at that point up to 3.0 eV higher has a mean Kane energy of 1 eV.", "The polarisations' onsets lie close together: their spread, from where one reaches 1 per μm to where all do, is 0.07 eV.", "Up to 10 eV, the mean ε₂, smoothed by 0.1 eV, has peaks of 3.3 at 3.6 eV, 4.0 at 5.1 eV, 4.3 at 6.4 eV and 5.1 at 9.0 eV.", "Sunlight (AM1.5G) offers 1.1 mA/cm² above the band gap of 3.19 eV, of which a film 500 nm thick on a mirror, with no reflection at its front, absorbs 0.7 by direct transitions. With only the radiative loss of a perfect absorber with that gap, a film's efficiency would be 1.8%.", "Spin–orbit coupling, which is left out, narrows the least direct gap by 0.14 eV, and may move the onsets by as much."]}, "run_times": {"this_property": ["HSE06 single point with band energies (16 atoms, 45 k-points, bands at 6 k-points): 3.7 min on 16 vCPUs (AMD EPYC).", "r²SCAN single point with independent-particle optics (16 atoms, 64 k-points, 32-point k-mesh for the optics, 163 bands, k·p interpolation between the k-points): 66 s on 4 vCPUs (Intel Xeon).", "r²SCAN single point with independent-particle optics (16 atoms, 64 k-points, 1 k-point for the optics, 59 empty bands): 47 s on 4 vCPUs (Intel Xeon).", "Together these used 66 vCPU-minutes."]}}